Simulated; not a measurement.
{"formula": "LuTaO4", "space_group": "P2/c", "property": "point defect", "of": {"defect": "interstitial H"}, "method": {"name": "DD-RSH-CAM supercell at one k-point, with the atoms held where r²SCAN left them after a search in PBEsol, and corrected for its size", "program": "VASP 6.6.1, with our DFT code for the band gap and the permittivities, and pydefect 0.10.1 for the correction", "known_error": "Hydrogen's levels were 0.13 eV from measured ones on average in eight semiconductors, though in wide gaps it came out deep where a shallow state is also seen."}, "notes": ["Charges from +1 to −1 were calculated, in a supercell of 96 atoms whose images lie 10.9 Å apart. There, at one mean-value k-point, away from Γ, VASP relaxed twelve defect structures with PBEsol, and then, with r²SCAN, the best at each charge that the defect held. A relaxation stops, often at its first step in the second functional, once it is predicted to gain under 4 meV more in the first or 8 meV in the second, and that gain is counted. One that runs out of steps may have up to 50 meV left. The size correction (after Kumagai and Oba) uses a static permittivity of 14 to 26 by axis.", "Only its likeliest places were calculated, so a lower one may have been missed. Only the nearest neighbours are listed, so longer bonds may be left out.", "The remaining notes are on the crystal's structure and ground state.", "In a wide-gap oxide of Ti, V, Nb, Ta, Mo or W, the gap in r²SCAN is typically 0 to 15% below the measured edge of absorption, by our tests.", "With spin–orbit coupling a gap in r²SCAN is usually too narrow, so it needn't be nearer the real one than the gap without."], "values": {"host_band_gap_eV": 6.96, "stable_charges": [1, -1], "transition_levels": [{"charges": "+1/-1", "above_valence_band_eV": 5.01, "below_conduction_band_eV": 1.94}]}, "structure": {"cell": {"a": 5.054, "b": 5.426, "c": 5.232, "beta": 96.04}, "sites": [["Lu", "2e", 0, 0.231, 0.25], ["Ta", "2f", 0.5, 0.6968, 0.25], ["O", "4g", 0.2476, 0.0832, 0.595], ["O", "4g", 0.2669, 0.4328, -0.001]], "relaxed_in": "r²SCAN", "starting_structure": "a calculated one from the Materials Project"}, "ground_state": {"method": "r²SCAN", "program": "our DFT code", "energy_above_hull_meV_per_atom": 0, "magnetic_order": "none"}, "notes_on_the_results": {"notes": ["VASP then ran DD-RSH-CAM on four of the defect's structures and on the perfect cell, with the atoms held. Those are the states that were stable in r²SCAN or might become so, and the hybrid hasn't tested any other charge. The valence-band top is the perfect cell's highest level, moved by r²SCAN's step from its k-point to the true top, and the gap of 7.0 eV is DD-RSH-CAM's by our DFT code. These values leave out spin–orbit coupling, which narrows the ground state's gap by 0.10 eV. DD-RSH-CAM's share of exact exchange falls from 100% at short range to 23% at long range, which is the inverse of the crystal's electronic permittivity, and is half way between at 0.3 Å. Where a band edge is made of d levels whose shell isn't full, DD-RSH-CAM's gap can be far too wide: by 1 to 3 eV in the monoxides from MnO to NiO (Liu et al., 2020, J. Phys.: Condens. Matter 32, 015502). In our tests it is 0.7 eV too wide in TiO₂, whose shell is empty, and in LiCoO₂, whose cobalt has no moment, it is 6.5 eV where HSE06 gives 4.2.", "As the Fermi level rises through the gap, the defect's charge goes from +1 to −1. (+1/−1) lies 5.01 eV above the valence-band top and 1.94 eV below the conduction-band bottom. It takes more than one electron at once (negative U), and there the charge 0 lies 0.63 eV higher.", "Counting from the valence-band top, the study from r²SCAN's energies, in HSE06's gap of 5.8 eV, has (+1/−1) at 4.08 eV. That puts (+1/−1) 1.67 eV below HSE06's conduction-band bottom.", "At a charge of +1, it has 1 O at 0.99 Å. At a charge of −1, it has 2 Ta at 2.02 to 2.15 Å, 4 O at 2.11 to 2.28 Å and 1 Lu at 2.25 Å."]}, "run_times": {"this_property": ["Our DFT code, r²SCAN DFPT permittivity and Born charges with their ground state (12 atoms, 72 k-points, further k-points of its own for the field's response): 17 s on 4 vCPUs (Intel Xeon Platinum 8488C).", "Our DFT code, RPA@r²SCAN dielectric matrix at one q-point with its ground state (12 atoms, 4 k-points, 1,281 empty bands, 150 eV screening cutoff): 12 s on 16 vCPUs (AMD EPYC).", "Our DFT code, DD-RSH-CAM single point (12 atoms, 40 k-points): 25 s on 16 vCPUs (AMD EPYC).", "Our DFT code, DD-RSH-CAM's screened stand-in single point with band energies (12 atoms, 40 k-points, bands at 5 k-points): 60 s on 16 vCPUs (AMD EPYC).", "Our DFT code, r²SCAN single point (12 atoms, 72 k-points): 11 s on 4 vCPUs (Intel Xeon).", "Our DFT code, HSE06 single point with band energies (12 atoms, 40 k-points, bands at 5 k-points): 46 s on 16 vCPUs (AMD EPYC).", "Our DFT code, r²SCAN single point with band energies (12 atoms, 126 k-points, bands at 4 k-points): 14 s on 4 vCPUs (Intel Xeon Platinum 8259CL).", "Our DFT code, r²SCAN DFPT Γ-point phonons, permittivity and Born charges with their ground state (12 atoms, 72 k-points, further k-points of its own for the field's response): 4 s on one H100 GPU.", "pydefect, finite-size charge corrections, 18 runs: 2 to 4 s each on 4 vCPUs, summing to 50 s.", "Its runs, timed or not, include those on the perfect crystal, and the semilocal search for the defect's structures."]}}